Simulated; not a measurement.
{"formula": "La2Pt3Ga5", "space_group": "Ibam", "property": "optical response and colour of a metal", "method": {"name": "r²SCAN", "program": "dft", "known_error": "In our tests on 21 metals, its reflectance near 633 nm missed the measured one by 4 percentage points in the median, but by 19 to 28 in copper, TiN and AuAl₂, and in an earlier test by 38 in VN."}, "notes": ["The spectrum is that of independent particles, without local fields or spin–orbit coupling. The free electrons' damping isn't calculated, but taken as 0.1 eV. The transitions between bands are smeared by 0.1 eV, and their lifetimes, which would smooth peaks and dips, are left out.", "A reflectance is a flat surface's at normal incidence, and the colour is that of its mirror reflection in daylight. They and ε are means over polarisations. The film is free-standing and has that mean ε, and the sunlight is AM1.5G. The sphere is far smaller than the wavelength, and a value for a range is a mean over photon energy.", "r²SCAN misplaces the f levels of La, so the transitions from or to them are unreliable.", "The lowest plasmon is taken as the first energy at which ε₁ rises through zero with an ε₂ under 2, or under 5 if that zero is sharp. The strongest peak of energy loss can lie far higher. Over 8 eV ε₁ often grazes zero, so the plasmon can be many eV wide, and another zero could have counted. Its energy hasn't been tested against measurement."], "values": {"unscreened_plasma_energy_of_free_electrons_eV": 2.63, "least_unscreened_plasma_energy_over_polarisations_eV": 2.37, "polarisation_of_plasmon_and_onset": "along c", "lowest_plasmon_eV": 13.76, "interband_onset_eV": null, "reflectance_percent": {"450 nm": 45, "550 nm": 46, "633 nm": 48, "650 nm": 50}, "permittivity_at_633_nm": {"ε1": -0.56, "ε2": 14}, "interband_ε2": {"0.5 eV": 80, "0.75 eV": 55, "1 eV": 35, "1.25 eV": 29, "1.5 eV": 23, "2 eV": 13, "3 eV": 12, "5 eV": 9.0}, "plasmonic_quality_−ε1/ε2_at_633_nm": 0.04, "colour_CIELAB": {"L*": 73, "a*": 1, "b*": 1, "C*": 1}, "sunlight_absorbed_by_an_opaque_piece_percent": 44, "daylight_through_a_10_nm_film_percent": 32, "width_of_hyperbolic_range_eV": 0.0, "absorption_of_a_small_sphere_in_water_um2_per_um3": {"400 to 700 nm": 17, "700 to 1350 nm": 6.0}, "mean_interband_ε2_from_800_to_2500_nm": 42}, "structure": {"cell": {"a": 10.437, "b": 12.624, "c": 5.902}, "sites": [["La", "8j", 0.2273, 0.3672, 0], ["Pt", "4a", 0, 0, 0.25], ["Pt", "8j", 0.1079, 0.6402, 0], ["Ga", "4b", 0.5, 0, 0.25], ["Ga", "8g", 0, 0.2191, 0.25], ["Ga", "8j", 0.1549, 0.1043, 0]], "relaxed_in": "r²SCAN", "starting_structure": "a calculated one from the Alexandria database"}, "ground_state": {"method": "r²SCAN", "program": "dft", "energy_above_hull_meV_per_atom": 0, "magnetic_order": "none"}, "notes_on_the_results": {"notes": ["The free electrons' plasma energy is 2.63 eV (2.4 along a, 2.4 along b and 3.1 along c). The plasmon is given for light polarised along c, where the crystal conducts best. That polarisation's ε₁ first rises through zero at 1.95 eV, but with an ε₂ of 13 that is too damped to count as a plasmon. The lowest zero that is sharp, or has little loss, is the plasmon at 13.76 eV.", "For light polarised along c, the ε₂ of the transitions between bands is already over 1 at 0.3 eV, the lowest energy that is looked at, so no onset is given. A clear window, in which it stays under 1 just above the plasmon, is looked for only where the plasmon lies under 5 eV.", "At 633 nm, by axis, ε is −1.7 + 15i along a, −0.23 + 13i along b and 0.24 + 13i along c. Depending on the polarisation, it reflects 51% along a, 47% along b and 46% along c, a contrast of 5 points.", "The absorption of a small sphere of it in water has no strong, clear peak between 0.5 and 5 eV, but rises to 57 μm² per μm³ by 5 eV. The sphere's plasmon needs ε₁ near −3.5 and a small ε₂.", "From 2.68 eV to 3.24 eV, ε₁ is negative for one polarisation and positive for another, and that is the widest of several such stretches. But to count as hyperbolic it has to be larger in size than ε₂ in both, and no such range is 0.05 eV wide. Within that stretch it comes nearest at 2.88 eV, where ε is 2.4 + 11i along a, 2.2 + 11i along b and −1.9 + 13i along c."]}, "run_times": {"this_property": ["r²SCAN single point with independent-particle optics (20 atoms, 192 k-points, 96-point k-mesh for the optics, 332 bands, k·p interpolation between the k-points): 3.9 min on 16 vCPUs (Intel Xeon)."]}}